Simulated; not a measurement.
{"formula": "Co7Ni3", "space_group": "Amm2", "property": "electric field gradients and quadrupole couplings", "method": {"name": "r²SCAN", "program": "our DFT code", "known_error": "In our tests on 74 crystals, none a known magnet or with a U, 83 quadrupole couplings lay typically 10% from the measured ones, but small ones can be far off, and in four salts with nearly degenerate d orbitals Fe's Mössbauer splittings were mostly 1.6 to 3 times too large."}, "notes": ["The gradients are for atoms at rest. Vzz is the tensor's principal value of largest size. A coupling is the size of eQVzz/h, for the isotope's tabulated quadrupole moment Q (Stone, IAEA, INDC(NDS)-0833, 2021). A site's number counts its element's sites in the structure's order.", "The gradients are those of the magnetic state, whose order, uneven filling of the orbitals or slight distortion can give a site a gradient or an asymmetry that the structure's symmetry forbids. Where it makes a site's atoms differ, the largest is given. An NQR line leaves out the hyperfine field of that order, which would split it.", "The remaining notes are on the crystal's structure and ground state.", "r²SCAN puts the magnetic metals Cr, Fe and Co too low in energy beside many of their compounds, so one that has been made can seem unstable, most of all where that element is among its competing phases.", "r²SCAN can give a metal moments that are too large, or that the real one lacks, and can choose the wrong order."], "caution": "Some of these results are doubtful; see the notes after them.", "structure": {"cell": {"a": 3.536, "b": 3.542, "c": 17.067}, "sites": [["Co", "2a", 0, 0, 0], ["Co", "2a", 0, 0, 0.2009], ["Co", "2a", 0, 0, 0.4008], ["Co", "2a", 0, 0, 0.6006], ["Co", "2b", 0.5, 0, 0.0999], ["Co", "2b", 0.5, 0, 0.3013], ["Co", "2b", 0.5, 0, 0.7013], ["Ni", "2a", 0, 0, 0.8019], ["Ni", "2b", 0.5, 0, 0.4995], ["Ni", "2b", 0.5, 0, 0.9006]], "relaxed_in": "r²SCAN", "starting_structure": "a calculated one from the Alexandria database"}, "values": {"sites": {"Co1": {"Vzz_1e21_V_per_m2": 1.08, "asymmetry": 0.85, "Vzz_axis": "along c", "isotope": "59Co", "quadrupole_coupling_size_MHz": 11.0, "highest_NQR_line_MHz": 2.17}, "Co2": {"Vzz_1e21_V_per_m2": -0.6, "asymmetry": 0.99, "isotope": "59Co", "quadrupole_coupling_size_MHz": 6.07, "highest_NQR_line_MHz": 1.16}, "Co3": {"Vzz_1e21_V_per_m2": 2.2, "asymmetry": 0.0, "Vzz_axis": "along c", "isotope": "59Co", "quadrupole_coupling_size_MHz": 22.4, "highest_NQR_line_MHz": 4.79}, "Co4": {"Vzz_1e21_V_per_m2": 1.0, "asymmetry": 0.41, "Vzz_axis": "along c", "isotope": "59Co", "quadrupole_coupling_size_MHz": 10.2, "highest_NQR_line_MHz": 2.15}, "Co5": {"Vzz_1e21_V_per_m2": 0.87, "asymmetry": 0.02, "Vzz_axis": "along c", "isotope": "59Co", "quadrupole_coupling_size_MHz": 8.81, "highest_NQR_line_MHz": 1.89}, "Co6": {"Vzz_1e21_V_per_m2": -1.17, "asymmetry": 0.81, "Vzz_axis": "along b", "isotope": "59Co", "quadrupole_coupling_size_MHz": 11.9, "highest_NQR_line_MHz": 2.36}, "Co7": {"Vzz_1e21_V_per_m2": 1.22, "asymmetry": 0.13, "Vzz_axis": "along c", "isotope": "59Co", "quadrupole_coupling_size_MHz": 12.4, "highest_NQR_line_MHz": 2.66}, "Ni1": {"Vzz_1e21_V_per_m2": null}, "Ni2": {"Vzz_1e21_V_per_m2": null}, "Ni3": {"Vzz_1e21_V_per_m2": 0.7, "asymmetry": 0.05, "isotope": "61Ni", "quadrupole_coupling_size_MHz": 2.76, "highest_NQR_line_MHz": 1.38}}}, "ground_state": {"method": "r²SCAN", "program": "our DFT code", "energy_above_hull_meV_per_atom": 22, "magnetic_order": "ferromagnetic"}, "notes_on_the_results": {"notes": ["In 10²¹ V/m², Vzz comes out as −0.07 (asymmetry 0.29) at Ni1 and +0.2 (asymmetry 0.09) at Ni2. That isn't given as a value, since it changes much with the k-points.", "At Co2, a coarser mesh of k-points changes the gradient by 6%.", "At Co4, a coarser mesh of k-points changes the gradient by 5%.", "By Löwdin's projections, Co3's d orbitals hold 7.72 electrons, and dxy + dx²−y² − (dxz + dyz)/2 − dz² is +0.07, with z along the axis of Vzz; Co6's d orbitals hold 7.74 electrons, and dxy + dx²−y² − (dxz + dyz)/2 − dz² is −0.04, with z along the axis of Vzz; Co7's d orbitals hold 7.76 electrons, and dxy + dx²−y² − (dxz + dyz)/2 − dz² is +0.05, with z along the axis of Vzz. These counts move charge from anions to cations, so they compare only between sites with like neighbours, and to about 0.03 electron. A positive imbalance makes Vzz more positive, but uneven p orbitals, which aren't counted, often outweigh it.", "The gradient at Ni3 is less sure than the known error says. In our repeats of gradients over 0.3 × 10²¹ V/m² that passed our other checks, our DFT code's and VASP's sizes differed by over a quarter at 17 of 48 sites of Ni and 12 of 44 of Ir, against 4% of all others.", "At Ni3, a coarser mesh of k-points may change the gradient by up to a quarter, or by 0.04 × 10²¹ V/m² where it is small.", "Where the asymmetry is near 1, Vzz's sign and axis say little."]}, "run_times": {"this_property": ["Our DFT code, r²SCAN single point with electric field gradients, 2 runs (10 atoms, spin-polarised): 4.0 min (1,800 k-points) and 11 min (3,750 k-points) on 16 vCPUs.", "Our DFT code, r²SCAN single point (10 atoms, 800 k-points, spin-polarised): 1.9 min on 16 vCPUs (AMD EPYC).", "Together these used 4.6 vCPU-hours."]}}